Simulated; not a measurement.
{"formula": "Ti2MoTc3", "space_group": "P4/mmm", "property": "relaxed structure and formation energy", "method": {"name": "r²SCAN", "program": "dft", "known_error": "On alloys and other crystals with few anions or none in our tests, it missed measured formation enthalpies by 0.05 eV per atom and volumes by 1.5% on average. Its competing phases and elements may have used any of our builds. Put on one zero, their energies agreed within 0.13 meV per atom in nine of ten, but about one magnetic run in fifty ended in another state."}, "notes": ["A learned potential took the relaxation's first steps, and DFT finished it. No distortion of lower symmetry was looked for, except any that an order of spins or orbitals brings, so the crystal may be unstable against one.", "The hull is built from a list of measured and predicted phases of these elements, in the same method. Most of those were relaxed by a learned potential and then loosely by DFT, which in a few left the potential's cell as it was.", "In our tests the cohesive energies of 22 transition metals missed by 0.4 eV per atom on average, and a compound carries its elements' errors in proportion.", "The density takes Tc's mass number as 98.", "The states at the Fermi level are averaged over about 0.1 eV.", "A label such as Tc1 counts that element's sites, in the structure's order.", "The formation energy is relative to ω-Ti (lower in r²SCAN than its usual form), bcc Mo and hcp Tc.", "Technetium has no stable isotope, so this crystal is radioactive."], "structure": {"cell": {"a": 3.094, "c": 9.302}, "sites": [["Ti", "2g", 0, 0, 0.337], ["Mo", "1a", 0, 0, 0], ["Tc", "1d", 0.5, 0.5, 0.5], ["Tc", "2h", 0.5, 0.5, 0.1642]], "relaxed_in": "r²SCAN", "before_relaxation": {"source": "a calculated one from the Open Quantum Materials Database", "space_group": "P4/mmm", "cell": {"a": 3.103, "c": 9.317}, "sites": [["Ti", "2g", 0, 0, 0.337], ["Mo", "1a", 0, 0, 0], ["Tc", "1d", 0.5, 0.5, 0.5], ["Tc", "2h", 0.5, 0.5, 0.1653]]}}, "values": {"formation_energy_eV_per_atom": -0.442, "energy_above_hull_meV_per_atom": 20, "cohesive_energy_eV_per_atom": 6.07, "band_gap_eV": 0.0, "states_at_fermi_level_per_eV_per_atom": 0.66, "unenhanced_sommerfeld_coefficient_mJ_per_K2_per_mol_of_atoms": 1.57, "density_g_per_cm3": 9.05, "volume_Å3_per_atom": 14.84, "magnetic_order": "none", "dimensions_of_bonding": 3, "is_polar": false, "nearest_neighbours_Å": {"Ti–Tc": 2.66, "Mo–Tc": 2.67}, "neighbours": {"Ti": "8 Tc (4 at 2.66 and 4 at 2.72 Å), 5 Ti (1 at 3.03 and 4 at 3.09 Å) and 1 Mo at 3.13 Å", "Mo": "8 Tc at 2.67 Å, 4 Mo at 3.09 Å and 2 Ti at 3.13 Å", "Tc1": "8 Ti at 2.66 Å and 6 Tc (4 at 3.09 and 2 at 3.12 Å)", "Tc2": "4 Mo at 2.67 Å, 4 Ti at 2.72 Å and 6 Tc (1 at 3.05, 4 at 3.09 and 1 at 3.12 Å)"}, "lowest_mixture_of_other_formulas": [{"formula": "Ti5MoTc6", "space_group": "Cmmm", "share_of_atoms": 0.5, "formation_energy_eV_per_atom": -0.509, "structure_is_from": "Alexandria"}, {"formula": "TiMoTc2", "space_group": "Fm-3m", "share_of_atoms": 0.5, "formation_energy_eV_per_atom": -0.398, "structure_is_from": "the Materials Project"}], "energy_above_that_mixture_meV_per_atom": 11}, "notes_on_the_results": {"notes": ["The crystal lies 20 meV per atom above another structure of this formula, one built by analogy with a form of Ti₂ReTc₃, in space group Cmmm. That structure has a formation energy of −0.463 eV per atom and 14.8 Å³ per atom, and is listed with 12 atoms in its primitive cell. On its own mesh of k-points, that structure's gap is zero in r²SCAN.", "The relaxed crystal is itself among the listed phases, one from OQMD.", "No lower state came from starting with parallel or opposed spins."]}, "run_times": {"relaxation_and_ground_state": ["The learned potential PET-MAD, first guess at the structure, which DFT may not use (6 atoms): 11 s on 4 vCPUs (Intel Xeon).", "r²SCAN single point, 14 runs: from 5 s (6 atoms, 392 k-points, light settings) to 63 s (12 atoms, 196 k-points, spin-polarised, light settings) on 4 vCPUs, summing to 3.9 min.", "r²SCAN relaxation, 2 runs (6 atoms): 8 s (432 k-points, 5 steps) and 19 s (968 k-points, 4 steps) on 4 vCPUs.", "r²SCAN single point with band energies (6 atoms, 486 k-points, bands at 234 k-points): 12 s on 4 vCPUs (Intel Xeon 6975P-C).", "Together these used 19 vCPU-minutes."]}}